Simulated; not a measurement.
{"formula": "CsCaZnF6", "space_group": "C2/m", "property": "band gap", "method": {"name": "HSE06, without phonons or spin–orbit coupling", "program": "dft", "known_error": "We have no test on such magnets, and in our tests on 44 magnetic insulators of 3d metals HSE06 missed the measured gap by 0.7 eV on average."}, "notes": ["The remaining notes are on the crystal's structure and ground state.", "Without a U, r²SCAN can turn an insulating oxide or halide with moments into a metal.", "r²SCAN can give a metal moments that are too large, or that the real one lacks, and can choose the wrong order."], "caution": "The crystal's structure or ground state is in some doubt; see the notes after the results.", "structure": {"cell": {"a": 12.312, "b": 7.637, "c": 7.737, "beta": 125.54}, "sites": [["Cs", "4i", 0.3955, 0, 0.6385], ["Ca", "2a", 0, 0, 0], ["Ca", "2c", 0, 0, 0.5], ["Zn", "4e", 0.25, 0.25, 0], ["F", "4i", 0.1029, 0, 0.3441], ["F", "4i", 0.2091, 0, 0.0079], ["F", "8j", 0.1085, 0.2811, 0.0265], ["F", "8j", 0.1243, 0.2404, 0.6966]], "relaxed_in": "r²SCAN", "starting_structure": "a calculated one from the Alexandria database"}, "values": {"band_gap_eV": 0.69, "gap_type": "direct", "valence_top_at": "Γ", "conduction_bottom_at": "Γ", "least_direct_gap_eV": 0.69, "sizes_of_the_largest_moments_within_atomic_spheres_μB": {"Zn": 0.3, "F": 0.22}}, "ground_state": {"method": "r²SCAN", "program": "dft", "energy_above_hull_meV_per_atom": 41, "band_gap_eV": 0.0, "magnetic_order": "ferromagnetic", "kind_of_order_is_decided_in_this_method": false}, "notes_on_the_results": {"notes": ["Both edges belong to the minority spin.", "The structure was relaxed as a metal's, since r²SCAN leaves it no gap.", "The remaining notes are on the crystal's structure and ground state.", "The crystal's relaxation began in space group Imma with 18 atoms in the primitive cell, and didn't keep that symmetry.", "The magnetic order is undecided, since the lowest states are too close to rank with confidence.", "The ground state's Fermi level lies about 0.7 eV below a gap of about 6.1 eV, with 2 holes between them for every 18 atoms."]}, "run_times": {"this_property": ["HSE06 single point with band energies, 2 runs (18 atoms, 60 k-points, spin-polarised): 1.8 min (bands at 5 k-points) and 1.9 min (bands at 11 k-points) on 16 vCPUs (Intel Xeon)."]}}